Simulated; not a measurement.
{"formula": "AuPO4", "space_group": "C2/c", "property": "Seebeck coefficient against doping and temperature", "of": {"carriers": "electrons"}, "method": {"name": "Boltzmann equation at a constant relaxation time, on HSE06's bands with spin–orbit coupling, as our own script fitted them to its levels and r²SCAN's", "program": "The DFT code and BoltzTraP2 26.3.1"}, "notes": ["BoltzTraP2 interpolated the bands from 290 k-points that symmetry leaves distinct, and misses further points near the edges by about 1 meV.", "Each mass is that of one parabolic band with as many electrons and the same conductivity or Seebeck coefficient.", "The values without an axis are for grains of all orientations side by side. In so low a symmetry the axes are the conductivity's principal ones, which are found anew at each doping and temperature.", "While one sign of carrier conducts, the coefficient depends on how the relaxation time changes with energy, and not on its length. The second set of values has scattering in proportion to the density of states, which in doped crystals missed measurements by more, nearly always falling short, and sometimes had the wrong sign.", "Doping only moves the Fermi level in the static crystal's bands, which is crude at 10²¹ per cm³. Phonon drag and polarons are left out, and whether the crystal can be so doped or so heated isn't calculated.", "The remaining notes are on the crystal's structure and ground state.", "In our tests on compounds of Rh, Ir, Pd, Pt or Au with oxygen or a halogen, the gap in r²SCAN was typically 30 to 50% narrower than HSE06's, which may itself be too wide."], "caution": "Some of these results are doubtful; see the notes after them.", "values": {"net_doping_per_cm3": [1e+18, 1e+19, 1e+20, 1e+21], "seebeck_coefficient_microvolt_per_K": {"300 K": [-687, -489, -293, -120], "600 K": [-768, -570, -372, -180], "900 K": [-807, -608, -410, -214]}, "seebeck_coefficient_with_scattering_by_density_of_states_microvolt_per_K": {"300 K": [-636, -438, -243, -72], "600 K": [-714, -516, -319, -129], "900 K": [-761, -563, -365, -171]}, "seebeck_coefficient_by_axis_microvolt_per_K": {"best conducting": {"300 K": [-694, -495, -300, -131], "600 K": [-780, -582, -384, -191], "900 K": [-820, -622, -424, -228]}, "second": {"300 K": [-688, -490, -294, -120], "600 K": [-767, -569, -371, -178], "900 K": [-800, -602, -403, -205]}, "third": {"300 K": [-676, -477, -280, -96], "600 K": [-743, -545, -347, -155], "900 K": [-782, -584, -386, -190]}}, "conductivity_over_relaxation_time_1e18_per_ohm_m_s": {"300 K": [0.0065, 0.065, 0.64, 6.2], "600 K": [0.0055, 0.055, 0.54, 5.0], "900 K": [0.0043, 0.043, 0.43, 4.0]}, "conductivity_over_relaxation_time_by_axis_1e18_per_ohm_m_s": {"best conducting": {"300 K": [0.0079, 0.079, 0.79, 8.1], "600 K": [0.0072, 0.072, 0.72, 6.9], "900 K": [0.0061, 0.061, 0.61, 5.8]}, "second": {"300 K": [0.007, 0.07, 0.7, 6.7], "600 K": [0.006, 0.06, 0.6, 5.5], "900 K": [0.0047, 0.047, 0.46, 4.3]}, "third": {"300 K": [0.0044, 0.044, 0.44, 3.7], "600 K": [0.0032, 0.032, 0.31, 2.7], "900 K": [0.0022, 0.022, 0.22, 2.0]}}, "fermi_level_above_the_conduction_band_bottom_eV": {"300 K": [-0.14, -0.08, -0.02, 0.07], "600 K": [-0.34, -0.23, -0.1, 0.03], "900 K": [-0.57, -0.39, -0.21, -0.02]}, "conductivity_mass_in_electron_masses": {"300 K": [4.4, 4.4, 4.4, 4.6], "600 K": [5.1, 5.2, 5.2, 5.6], "900 K": [6.5, 6.5, 6.5, 7.0]}, "seebeck_mass_in_electron_masses": {"300 K": [4.5, 4.5, 4.5, 4.5], "600 K": [4.2, 4.2, 4.2, 4.0], "900 K": [3.8, 3.8, 3.8, 3.6]}, "highest_power_factor_over_relaxation_time_1e10_W_per_m_K2_s": {"300 K": 9.0, "600 K": 16, "900 K": 18}, "doping_at_that_power_factor_per_cm3": {"300 K": 8e+20, "600 K": 1e+21, "900 K": 1e+21}, "seebeck_coefficient_at_that_power_factor_microvolt_per_K": {"300 K": -137, "600 K": -180, "900 K": -214}, "gap_of_these_bands_eV": 3.64}, "structure": {"cell": {"a": 7.73, "b": 5.743, "c": 7.73, "beta": 97.72}, "sites": [["Au", "4c", 0.25, 0.25, 0], ["P", "4e", 0, 0.0757, 0.25], ["O", "8f", 0.0205, 0.2267, 0.0882], ["O", "8f", 0.1693, 0.069, 0.7858]], "relaxed_in": "r²SCAN", "starting_structure": "a calculated one from the Materials Project"}, "ground_state": {"method": "r²SCAN", "program": "dft", "energy_above_hull_meV_per_atom": 0, "magnetic_order": "none"}, "notes_on_the_results": {"notes": ["The bands are r²SCAN's, corrected by a fit to HSE06's own levels at 43 k-points. Near the edges the fit misses a point that is left out of it by about 3 meV, on average.", "The bands have a gap of 3.64 eV, against a gap of 2.28 eV in r²SCAN with spin–orbit coupling.", "Within 0.3 eV of their bottom, the conduction bands have minima at the zone-boundary point k = (1, 0, 0) (one valley). Here k is in the reciprocal axes of the conventional cell. Valleys with a barrier of under 15 meV between them count as one.", "The highest power factor is sought among the dopings of 10¹⁷ to 10²¹ per cm³ that give the coefficient the carriers' own sign, and leave the Fermi level within 0.5 eV of the gap. At 600 and 900 K it is still rising at one of those limits."], "on_the_method": {"known_error": "In our only tests with gaps over 1 eV in r²SCAN, on three oxides and TiCoSb, whose gaps reach 2.2 eV, it fell short of all 14 measured coefficients, typically by a third."}}, "run_times": {"this_property": ["r²SCAN+SOC single point with band energies, 6 runs (12 atoms, 63 k-points): from 7 s (bands at 5 k-points) to 27 s (bands at 122 k-points) on 16 vCPUs (AMD EPYC), summing to 91 s.", "Gaussian-process model of a hybrid's correction to the bands, 3 runs: 2 s each on 4 vCPUs (AMD EPYC), summing to 6 s.", "HSE06+SOC single point with band energies, 2 runs (12 atoms, 30 k-points, light settings): 75 s (bands at 13 k-points) and 84 s (bands at 18 k-points) on 16 vCPUs (AMD EPYC).", "BoltzTraP2, band interpolation and Boltzmann transport (12 atoms, 8 bands, 290 irreducible k-points): 6 s on 4 vCPUs (AMD EPYC).", "BoltzTraP2, band interpolation and search for valleys (12 atoms, 8 bands, 290 irreducible k-points): 4 s on 4 vCPUs (AMD EPYC).", "Together these used 68 vCPU-minutes."]}}